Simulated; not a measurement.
{"formula": "Ca4Al3CrSiBO14", "space_group": "P1", "property": "infrared spectrum", "method": {"name": "r²SCAN+U (U = 1 eV on Cr), from the harmonic vibrations at Γ and the Born charges, with those charges from Berry phases, and with the electronic permittivity in HSE06", "program": "dft", "known_error": "In our tests of r²SCAN on 200 measured infrared and Raman lines of 41 crystals, half of the frequencies were within 1.6% and nine in ten within 7%, soft ones worst, but no intensity was compared with a measurement; none of those tests was on a magnet."}, "notes": ["In our tests HSE06's electronic permittivity was 5% below the measured one in MnO, and 7 to 25% below PBEsol+U's in four oxides.", "By symmetry, the optical modes are 69A, seen in both Raman and infrared spectra.", "Only a few kinds of bond are examined in naming a mode's motion, so it may also stretch others.", "The lines are at their harmonic, transverse frequencies. Stability away from Γ wasn't calculated. Intensities are areas, averaged over directions and for a mole of the formula as it's written. A relative one has the largest as 100. Only the main shares of the kinetic energy are given.", "The remaining notes are on the crystal's structure and ground state.", "In our tests on oxides, the gap in r²SCAN with a U missed measured ones by 0.5 eV on average, and was about as often too wide as too narrow.", "r²SCAN+U can choose the wrong magnetic order, or give one to a crystal that really has none."], "caution": "Some of these results are doubtful; see the notes after them.", "structure": {"cell": {"a": 4.993, "b": 7.606, "c": 7.633, "alpha": 89.37, "beta": 88.82, "gamma": 90.07}, "sites": [["Ca", "1a", 0, 0, 0], ["Ca", "1a", -0.001, 0.823, 0.5316], ["Ca", "1a", 0.0293, 0.5119, 0.8642], ["Ca", "1a", 0.9873, 0.3229, 0.3255], ["Al", "1a", 0.4678, 0.2997, 0.0371], ["Al", "1a", 0.5032, 0.1399, 0.683], ["Al", "1a", 0.509, 0.6645, 0.1741], ["Cr", "1a", 0.5453, 0.5169, 0.5474], ["Si", "1a", 0.4488, 0.0108, 0.3258], ["B", "1a", 0.5637, 0.8014, 0.8301], ["O", "1a", 0.2056, 0.5199, 0.5446], ["O", "1a", 0.2804, 0.8043, 0.8314], ["O", "1a", 0.3072, 0.492, 0.1086], ["O", "1a", 0.3021, 0.0642, 0.512], ["O", "1a", 0.3105, 0.2431, 0.8431], ["O", "1a", 0.308, 0.8237, 0.2784], ["O", "1a", 0.3219, 0.1471, 0.1849], ["O", "1a", 0.6854, 0.6574, 0.7069], ["O", "1a", 0.6962, 0.7568, 0.9997], ["O", "1a", 0.7013, 0.9667, 0.7616], ["O", "1a", 0.7008, 0.3077, 0.5795], ["O", "1a", 0.716, 0.5866, 0.3465], ["O", "1a", 0.7687, 0.0105, 0.3266], ["O", "1a", 0.8097, 0.2994, 0.0411]], "relaxed_in": "r²SCAN+U (U = 1 eV on Cr)", "starting_structure": "a calculated one from the Materials Project"}, "values": {"infrared_active_lines": 69, "strongest_line_cm-1": 732, "its_intensity_km_per_mol": 1399, "total_intensity_km_per_mol": 17097, "highest_polar_longitudinal_frequency_cm-1": 1109, "lines": [{"frequency_cm-1": 64, "symmetry": "A", "relative_intensity": 1, "raman_active": true, "kinetic_energy": "Ca 46%, O 46%"}, {"frequency_cm-1": 93, "symmetry": "A", "relative_intensity": 1, "raman_active": true, "kinetic_energy": "Ca 57%, O 34%"}, {"frequency_cm-1": 104, "symmetry": "A", "relative_intensity": 3, "raman_active": true, "kinetic_energy": "Ca 50%, O 39%"}, {"frequency_cm-1": 119, "symmetry": "A", "relative_intensity": 3, "raman_active": true, "kinetic_energy": "O 45%, Ca 44%"}, {"frequency_cm-1": 151, "symmetry": "A", "relative_intensity": 23, "raman_active": true, "kinetic_energy": "Ca 56%, O 33%"}, {"frequency_cm-1": 157, "symmetry": "A", "relative_intensity": 0, "raman_active": true, "kinetic_energy": "O 36%, Cr 35%, Ca 20%"}, {"frequency_cm-1": 164, "symmetry": "A", "relative_intensity": 36, "raman_active": true, "kinetic_energy": "Ca 58%, O 27%"}, {"frequency_cm-1": 169, "symmetry": "A", "relative_intensity": 4, "raman_active": true, "kinetic_energy": "Ca 57%, O 25%"}, {"frequency_cm-1": 175, "symmetry": "A", "relative_intensity": 0, "raman_active": true, "kinetic_energy": "Ca 65%, O 20%"}, {"frequency_cm-1": 181, "symmetry": "A", "relative_intensity": 1, "raman_active": true, "kinetic_energy": "Ca 56%, O 28%"}, {"frequency_cm-1": 187, "symmetry": "A", "relative_intensity": 2, "raman_active": true, "kinetic_energy": "Ca 42%, O 33%"}, {"frequency_cm-1": 190, "symmetry": "A", "relative_intensity": 7, "raman_active": true, "kinetic_energy": "Ca 43%, O 35%"}, {"frequency_cm-1": 204, "symmetry": "A", "relative_intensity": 6, "raman_active": true, "kinetic_energy": "O 64%"}, {"frequency_cm-1": 209, "symmetry": "A", "relative_intensity": 5, "raman_active": true, "kinetic_energy": "O 62%, Ca 22%"}, {"frequency_cm-1": 214, "symmetry": "A", "relative_intensity": 11, "raman_active": true, "kinetic_energy": "O 49%, Al 23%, Ca 21%"}, {"frequency_cm-1": 221, "symmetry": "A", "relative_intensity": 3, "raman_active": true, "kinetic_energy": "O 57%, Ca 26%"}, {"frequency_cm-1": 226, "symmetry": "A", "relative_intensity": 14, "raman_active": true, "kinetic_energy": "O 57%, Ca 21%"}, {"frequency_cm-1": 234, "symmetry": "A", "relative_intensity": 2, "raman_active": true, "kinetic_energy": "O 48%, Ca 38%"}, {"frequency_cm-1": 241, "symmetry": "A", "relative_intensity": 4, "raman_active": true, "kinetic_energy": "O 68%"}, {"frequency_cm-1": 243, "symmetry": "A", "relative_intensity": 7, "raman_active": true, "kinetic_energy": "O 55%, Ca 31%"}, {"frequency_cm-1": 253, "symmetry": "A", "relative_intensity": 9, "raman_active": true, "kinetic_energy": "O 62%, Ca 27%"}, {"frequency_cm-1": 259, "symmetry": "A", "relative_intensity": 17, "raman_active": true, "kinetic_energy": "O 47%, Ca 42%"}, {"frequency_cm-1": 262, "symmetry": "A", "relative_intensity": 3, "raman_active": true, "kinetic_energy": "O 76%, Ca 18%"}, {"frequency_cm-1": 271, "symmetry": "A", "relative_intensity": 22, "raman_active": true, "kinetic_energy": "O 56%, Ca 34%"}, {"frequency_cm-1": 272, "symmetry": "A", "relative_intensity": 5, "raman_active": true, "kinetic_energy": "O 66%, Ca 20%"}, {"frequency_cm-1": 282, "symmetry": "A", "relative_intensity": 10, "raman_active": true, "kinetic_energy": "O 59%, Ca 31%"}, {"frequency_cm-1": 284, "symmetry": "A", "relative_intensity": 8, "raman_active": true, "kinetic_energy": "O 56%, Ca 29%"}, {"frequency_cm-1": 284, "symmetry": "A", "relative_intensity": 22, "raman_active": true, "kinetic_energy": "O 63%, Ca 24%"}, {"frequency_cm-1": 296, "symmetry": "A", "relative_intensity": 4, "raman_active": true, "kinetic_energy": "O 82%"}, {"frequency_cm-1": 303, "symmetry": "A", "relative_intensity": 14, "raman_active": true, "kinetic_energy": "O 54%, Ca 28%"}, {"frequency_cm-1": 320, "symmetry": "A", "relative_intensity": 6, "raman_active": true, "kinetic_energy": "O 59%, Al 19%"}, {"frequency_cm-1": 327, "symmetry": "A", "relative_intensity": 8, "raman_active": true, "kinetic_energy": "O 63%, Ca 18%, Al 16%"}, {"frequency_cm-1": 342, "symmetry": "A", "relative_intensity": 18, "raman_active": true, "kinetic_energy": "O 69%"}, {"frequency_cm-1": 352, "symmetry": "A", "relative_intensity": 3, "raman_active": true, "kinetic_energy": "O 63%, Al 16%"}, {"frequency_cm-1": 373, "symmetry": "A", "relative_intensity": 3, "raman_active": true, "kinetic_energy": "O 67%, Al 17%"}, {"frequency_cm-1": 381, "symmetry": "A", "relative_intensity": 9, "raman_active": true, "kinetic_energy": "O 72%, Al 16%"}, {"frequency_cm-1": 390, "symmetry": "A", "relative_intensity": 32, "raman_active": true, "kinetic_energy": "O 65%, Al 17%"}, {"frequency_cm-1": 421, "symmetry": "A", "relative_intensity": 39, "raman_active": true, "kinetic_energy": "O 72%, Al 20%"}, {"frequency_cm-1": 422, "symmetry": "A", "relative_intensity": 27, "raman_active": true, "kinetic_energy": "O 72%, Al 17%"}, {"frequency_cm-1": 434, "symmetry": "A", "relative_intensity": 18, "raman_active": true, "kinetic_energy": "O 60%, Al 30%"}, {"frequency_cm-1": 470, "symmetry": "A", "relative_intensity": 4, "raman_active": true, "kinetic_energy": "O 61%, Al 29%"}, {"frequency_cm-1": 487, "symmetry": "A", "relative_intensity": 5, "raman_active": true, "kinetic_energy": "O 90%"}, {"frequency_cm-1": 500, "symmetry": "A", "relative_intensity": 11, "raman_active": true, "kinetic_energy": "O 82%"}, {"frequency_cm-1": 512, "symmetry": "A", "relative_intensity": 21, "raman_active": true, "kinetic_energy": "O 84%"}, {"frequency_cm-1": 549, "symmetry": "A", "relative_intensity": 0, "raman_active": true, "kinetic_energy": "O 94%", "motion": "bends BO₄ groups"}, {"frequency_cm-1": 568, "symmetry": "A", "relative_intensity": 2, "raman_active": true, "kinetic_energy": "O 75%"}, {"frequency_cm-1": 596, "symmetry": "A", "relative_intensity": 8, "raman_active": true, "kinetic_energy": "O 68%, Al 18%"}, {"frequency_cm-1": 632, "symmetry": "A", "relative_intensity": 17, "raman_active": true, "kinetic_energy": "O 72%, Al 18%"}, {"frequency_cm-1": 643, "symmetry": "A", "relative_intensity": 4, "raman_active": true, "kinetic_energy": "O 53%, Al 40%"}, {"frequency_cm-1": 654, "symmetry": "A", "relative_intensity": 15, "raman_active": true, "kinetic_energy": "O 46%, Al 35%"}, {"frequency_cm-1": 676, "symmetry": "A", "relative_intensity": 91, "raman_active": true, "kinetic_energy": "O 58%, B 26%"}, {"frequency_cm-1": 690, "symmetry": "A", "relative_intensity": 11, "raman_active": true, "kinetic_energy": "O 74%"}, {"frequency_cm-1": 697, "symmetry": "A", "relative_intensity": 26, "raman_active": true, "kinetic_energy": "O 77%"}, {"frequency_cm-1": 708, "symmetry": "A", "relative_intensity": 14, "raman_active": true, "kinetic_energy": "Al 49%, O 38%"}, {"frequency_cm-1": 732, "symmetry": "A", "relative_intensity": 100, "raman_active": true, "kinetic_energy": "O 74%", "motion": "stretches Cr–O"}, {"frequency_cm-1": 746, "symmetry": "A", "relative_intensity": 16, "raman_active": true, "kinetic_energy": "O 51%, Al 38%"}, {"frequency_cm-1": 771, "symmetry": "A", "relative_intensity": 5, "raman_active": true, "kinetic_energy": "O 75%", "motion": "stretches Cr–O"}, {"frequency_cm-1": 789, "symmetry": "A", "relative_intensity": 41, "raman_active": true, "kinetic_energy": "O 74%, Cr 15%", "motion": "stretches Cr–O"}, {"frequency_cm-1": 819, "symmetry": "A", "relative_intensity": 40, "raman_active": true, "kinetic_energy": "O 61%, Al 37%"}, {"frequency_cm-1": 825, "symmetry": "A", "relative_intensity": 78, "raman_active": true, "kinetic_energy": "O 66%, Al 24%"}, {"frequency_cm-1": 839, "symmetry": "A", "relative_intensity": 8, "raman_active": true, "kinetic_energy": "O 67%, B 22%"}, {"frequency_cm-1": 865, "symmetry": "A", "relative_intensity": 24, "raman_active": true, "kinetic_energy": "O 52%, B 30%"}, {"frequency_cm-1": 870, "symmetry": "A", "relative_intensity": 70, "raman_active": true, "kinetic_energy": "O 61%, Al 18%, B 15%"}, {"frequency_cm-1": 911, "symmetry": "A", "relative_intensity": 7, "raman_active": true, "kinetic_energy": "O 83%"}, {"frequency_cm-1": 925, "symmetry": "A", "relative_intensity": 15, "raman_active": true, "kinetic_energy": "O 81%"}, {"frequency_cm-1": 957, "symmetry": "A", "relative_intensity": 21, "raman_active": true, "kinetic_energy": "O 60%, Si 25%", "motion": "stretches Si–O"}, {"frequency_cm-1": 984, "symmetry": "A", "relative_intensity": 40, "raman_active": true, "kinetic_energy": "O 63%, Si 35%", "motion": "stretches Si–O"}, {"frequency_cm-1": 1035, "symmetry": "A", "relative_intensity": 19, "raman_active": true, "kinetic_energy": "O 69%, Si 26%", "motion": "stretches Si–O"}, {"frequency_cm-1": 1049, "symmetry": "A", "relative_intensity": 98, "raman_active": true, "kinetic_energy": "B 70%, O 28%", "motion": "stretches B–O antisymmetrically"}]}, "ground_state": {"method": "r²SCAN+U", "program": "dft", "energy_above_hull_meV_per_atom": 42, "magnetic_order": "ferromagnetic", "kind_of_order_is_decided_in_this_method": false}, "notes_on_the_results": {"notes": ["The second strongest line, at 1049 cm⁻¹, is 98% as strong as the strongest, so a small error could make them change places.", "The Born charges, as means over directions and each element's atoms, are 2.43 for Ca, 2.62 for Al, 3.28 for Cr, 2.93 for Si, 2.57 for B and −1.88 for O. A line's dipole needn't follow from the mean Born charges, since their principal values run from 1.97 to 3.37 for Al and from −3.11 to −1.14 for O.", "The remaining notes are on the crystal's structure and ground state.", "The magnetic order is undecided, since the lowest states are too close to rank with confidence.", "The gap depends on the order: in r²SCAN+U and on the same k-points, another state, with opposed spins and no net moment, has a gap that is 0.16 eV wider."]}, "run_times": {"this_property": ["r²SCAN+U finite-difference Γ-point phonons with their ground state (24 atoms, 54 k-points, spin-polarised): 57 s on one H100 GPU.", "r²SCAN+U single point with Berry-phase polarisation, 145 runs (24 atoms, 96 k-points, spin-polarised): 47 s to 6.4 min each on 4 vCPUs, summing to 4.4 h.", "HSE06 single point (24 atoms, 18 k-points, spin-polarised): 4.7 min on 16 vCPUs (AMD EPYC).", "HSE06 DFPT permittivity and Born charges with their ground state (24 atoms, 18 k-points, further k-points of its own for the field's response, spin-polarised): 3.0 min on 32 vCPUs (AMD EPYC).", "Together these used 21 vCPU-hours and 57 s of an H100."]}}